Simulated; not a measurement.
{"fragment": "NiCl", "formula": "NiCl", "face": "NiSi₂(111)", "about": "Part of a network of reactions for the thermal atomic layer deposition of NiSi2 on itself. The slab was cut from the crystal at rev-vdW-DF2's lattice (a = 5.437 Å), and is 10.9 Å thick, with its lowest 50% of atoms held and Si outermost. In rev-vdW-DF2 it had the lowest surface energy of 18 endings of 9 low-index faces that aren't polar, each in its smallest cell, at chemical potentials midway between those of the film's equilibria with its two neighbouring solids. In rev-vdW-DF2's tests of this slab with Cl, CO and an adatom, a finer k-mesh than the energies' moved an energy of adsorption by up to 0.02 eV (2.5%), a wider cell (where the site was the same) by 0.009 eV (1.1%), and more held layers by 0.01 eV (1.2%), where the percentages are of those energies' mean size.", "method": "Plane-wave PAW DFT. rev-vdW-DF2 made the structures and vibrations, from starts that learned potentials proposed, and r²SCAN+rVV10, optB88-vdW and RPBE are single points on those structures. optB88-vdW is close kin to rev-vdW-DF2, so their agreement shows little, and RPBE has no dispersion, so it binds large fragments too weakly. A star marks what is adsorbed. Each fragment is alone in its cell on a clean face, where a film that grows is crowded and rough. Energies are electronic, with no zero-point energy unless they say so. The slab is Ni36Si72, with its lowest 54 atoms held, in a cell of 1.15 nm² by 27.5 Å, with a dipole correction. Its k-mesh is 2×2 shifted for structures and 3×3 shifted for energies, which are extrapolated from a Gaussian smearing of 0.2 eV. Each energy had a search for lower electronic states. rev-vdW-DF2's also tested for a magnet, and the other methods have spin only where it found one. Free molecules and solids were relaxed in rev-vdW-DF2 too, in cells and meshes of their own, and each method has one cutoff for them and the slab. Atoms count as bonded within 1.22 times the sum of their covalent radii plus 0.1 Å, and hollows of different stacking aren't told apart. Wavenumbers are with the slab held still, so by the reduced mass the stretch of a bond to one of its atoms is too low, by up to about half where that atom is much the lighter.", "search": "The learned potential PET-MAD relaxed 40 starts, which were made by docking it at random sites. It then tried 16 changes to the lowest. Another learned potential relaxed 48 more starts. DFT relaxed 2 of the proposed structures.", "known_errors": ["Against 9 binding energies of H, O and small molecules on Ru, Rh and Ir, derived from measurements, the mean absolute error was 0.33 eV (29% of the mean size) in rev-vdW-DF2, 0.49 (43%) in r²SCAN+rVV10, 0.33 (29%) in optB88-vdW and 0.29 (25%) in RPBE. In rev-vdW-DF2, all of them were too strong. RPBE's error is mostly that of NH₃ and two alkanes, which it binds too weakly or not at all. In rev-vdW-DF2, 7 differences between them of over 0.2 eV (0.61 on average) were 25% off, and 100% had the right sign. So rev-vdW-DF2 missed our pass mark (0.2 eV and 25%, with differences under 50% off and 85% right in sign). Trends between faces are barely tested. No measured case had a halogen, a precursor or a large ligand, or was on Mo or a compound.", "In all 26 whole reactions that were checked against tabulated enthalpies (of metal halides, carbonyls and RuO₄), all four methods put the way from the gaseous precursor to the film too far uphill, by a mean 1.6 to 1.9 eV a molecule (47% to 57% of the mean size). Their spread doesn't show this error, and how it's shared among the steps is unknown.", "A random 75 early fragments were searched again, about three times as hard and from another seed. In rev-vdW-DF2 that found a state over 0.1 eV lower (3% of a mean formation energy) in 6 of them, by at most 0.8 eV. The larger ones among them had had about 50 to 65 starts on PET-MAD, where later ones have 112."], "formation_energy_eV": {"reaction": "Ni(solid) + HCl(g) → NiCl* + 0.5 H2(g)", "rev-vdW-DF2": -1.35, "r²SCAN+rVV10": -1.41, "optB88-vdW": -1.36, "RPBE": -1.15, "range": "0.26 eV, 20% of their mean size (0.06 eV without RPBE)", "signs": "agree"}, "in_rev-vdW-DF2": {"bonded": "Ni to 3 Ni and 4 Si; Cl to 1 Si", "bonds_to_the_slab_Å": {"Ni1–Si(s)": [2.21, 2.29, 2.29, 2.35], "Ni1–Ni(s)": [2.54, 2.62, 2.63], "Cl2–Si(s)": [2.21]}, "own_bonds_Å": {"Ni1–Cl2": 2.49}, "bader_charge_e": -0.82, "bader_charges_e": {"Ni1": -0.17, "Cl2": -0.65}, "work_function_eV": {"clean": 4.74, "with_it": 4.89}, "d_band_centre_of_the_bonded_atoms_when_clean_eV": -2.67, "largest_move_of_a_slab_atom_Å": 0.17, "structure_Å": "Ni1 0.00 0.00 0.60; Cl2 1.59 0.93 2.27; Si(s) 0.05 0.03 -1.61; Ni(s) -1.87 -1.08 -0.73; Ni(s) 0.05 2.24 -0.76; Ni(s) 1.97 -1.08 -0.76; Si(s) -1.90 1.16 0.09; Si(s) 0.05 -2.23 0.09; Si(s) 1.99 1.15 0.11"}, "run_times": ["a search for a fragment's poses with the learned potential PET-MAD (110 atoms): 280 s on 16 vCPUs (AMD EPYC).", "relaxations with a learned potential, and not DFT (110 atoms): 7 s on one shared H100.", "rev-vdW-DF2 relaxation of a slab, 3 runs (108 to 110 atoms): 33 to 195 s each on 16 vCPUs (AMD EPYC).", "rev-vdW-DF2 single point on a slab, with a search for lower electronic states, 3 runs (108 to 110 atoms): 26 to 305 s each on 16 vCPUs (AMD EPYC).", "r²SCAN+rVV10 single point on a slab, with a search for lower electronic states, 2 runs (108 to 110 atoms): 128 to 217 s each on 16 vCPUs (AMD EPYC).", "optB88-vdW single point on a slab, with a search for lower electronic states, 2 runs (108 to 110 atoms): 47 to 76 s each on 16 vCPUs (AMD EPYC).", "RPBE single point on a slab, with a search for lower electronic states, 2 runs (108 to 110 atoms): 45 to 50 s each on 16 vCPUs (AMD EPYC).", "rev-vdW-DF2 force constants of an adsorbate by finite differences in the DFT code (110 atoms): 247 s on 16 vCPUs (Intel Xeon)."]}